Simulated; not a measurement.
{"property": "adsorption energy", "adsorbate": "SiMe3F", "adsorbate_name": "fluorotrimethylsilane", "adsorbate_formula": "C3H9FSi", "surface": "bare anatase TiO₂(101)", "series": ["Adsorption of trimethylsilyl compounds, Me3SiX, on bare anatase TiO₂(101), changing the group X", "Adsorption of SiMe3F on bare oxides, changing the oxide"], "definition": "The energy of the slab with one adsorbate, less those of the relaxed clean slab and the free adsorbate, so that a negative one means binding. It has no zero-point, thermal or spin–orbit term.", "method": "Plane-wave PAW DFT, with a dipole correction and Gaussian smearing of 0.01 eV, extrapolated to none. r²SCAN+rVV10 relaxed the slabs at a cutoff of 570 eV with the Γ point. rev-vdW-DF2, RPBE-D3, HSE06-D3 and ωB97M-V are self-consistent single points on those structures, at 510 eV (570 for ωB97M-V). D3 is the dftd3 library's, with zero damping for RPBE and Becke–Johnson damping for HSE06. The free adsorbate is in a box, at Γ, relaxed from a conformer that the learned potential OrbMol chose. The DFT code's cutoffs are the middle of a smooth edge, and its single points have its search for lower electronic states. The slab's runs have no spin, and that with the adsorbate was tested for a magnetic state.", "slab": "The slab was cut from the bulk crystal, with 4 corrugated layers, of which the lowest is held. Its back is bare and relaxed. Its cell has 96 O and 48 Ti, and one adsorbate on one side, which is 0.86 per nm².", "search": "The learned potential PET-MAD with D3 and another learned potential proposed poses from 240 starts and 48 further moves. DFT took a few steps in 13 trials, and went on to relax 8. The search was for the whole molecule, and didn't look for its reactions, whose products may lie much lower. Starts were put in contact, so a barrier may lie between the gas and a structure here.", "known_errors": "Against 25 measured energies of small molecules on bare MgO, TiO₂ and ZnO, r²SCAN+rVV10 passed our check. It missed them by 0.12 eV on average (20% of their mean), always binding too strongly, and changes between like cases by 0.08 eV (23%). The other methods' errors in the energies were 9% in rev-vdW-DF2, 17% in RPBE-D3, 24% in HSE06-D3 and 19% in ωB97M-V. None of those adsorbates had F or Si, so this case counts as unchecked. In 76 adsorptions of molecules on silicon and, less often, its oxide and nitride, mostly weak ones, the mean differences from our values corrected to CCSD(T) were 8% (0.05 eV) for r²SCAN+rVV10, 10% for rev-vdW-DF2, 12% for ωB97M-V, 15% for RPBE-D3 and 17% for HSE06-D3. In 70 random cases, two searches that were at least as thorough as this one differed by over 0.05 eV in five (by up to 1.2 eV, or about 50%), and in a sixth only one of them found a minimum with the molecule whole. So a lower structure is missed in a few per cent or more. In 25 cases, 1.3 to 2 times the area moved the energy by 0.02 eV on average (1%), and 0.19 at most. In 27 cases on nine crystalline faces, a slab half as thick again moved it by 0.01 eV on average (1%) and 0.08 at most, but on rutile TiO₂(110) the thickness moved it by up to 0.3 eV (12%).", "adsorption_energy_eV": {"r²SCAN+rVV10": -0.92, "rev-vdW-DF2": -0.75, "RPBE-D3": -0.76, "HSE06-D3": -1.0, "ωB97M-V": -0.96}, "agreement": "The 5 functionals agree on the sign. They span 0.25 eV, or 27% of r²SCAN+rVV10's value.", "lower_product_from_another_start": {"about": "So in r²SCAN+rVV10 the whole adsorbate is at best metastable. The barrier to this wasn't calculated and may be high, and other products may lie lower.", "binding": "It is split into C3H9Si (bonded to the surface's O) and F (bonded to the surface's Ti). Within the adsorbate 1 Si–F bond opened.", "energy_from_the_same_zero_eV": {"r²SCAN+rVV10": -1.19, "rev-vdW-DF2": -0.96, "RPBE-D3": -1.03, "HSE06-D3": -1.32, "ωB97M-V": -1.24}}, "log10_of_the_desorption_rate_per_s": {"about": "Only an estimate, which takes the binding energy for the barrier. Its prefactor of 1e16 per second is assumed, and could be off by two or three powers of ten. Each 0.1 eV of error in the energy is about another, and r²SCAN+rVV10 mostly binds too strongly, so the true rate is probably higher, and may lie outside the range. A reaction may come first.", "150 °C": {"r²SCAN+rVV10": 5, "range_over_the_functionals": [4, 7]}, "300 °C": {"r²SCAN+rVV10": 8, "range_over_the_functionals": [7, 9]}}, "in_r²SCAN+rVV10": {"geometry": {"about": "A bond here is a distance within 0.4 Å of the sum of two covalent radii, or 0.3 Å with H.", "binding": "Its F is bonded to 1 Ti of the surface.", "bonds_to_the_surface": {"adsorbate F (which had bonds to 1 Si) to surface Ti (which had bonds to 5 O)": {"ang": [2.21], "bond_index_ICOBI": [0.17]}}, "height_of_its_lowest_F_over_the_outermost_O_ang": 1.23, "its_most_changed_bonds_free_and_adsorbed_ang": {"Si–F": [[1.61, 1.655]], "Si–C": [[1.857, 1.846], [1.857, 1.851], [1.857, 1.854]]}, "largest_move_in_the_slab_but_for_H_ang": {"Ti": 0.1}, "shortest_distance_to_its_periodic_images_ang": 5.74}, "parts_of_the_energy_eV": {"straining_the_slab": 0.1, "straining_the_adsorbate": 0.05, "between_its_periodic_images_without_the_slab": 0.0, "joining_the_two_in_those_shapes": -1.07}, "rVV10's_term_within_the_whole_eV": -0.33, "bader_charges_e": {"net_on_the_adsorbate's_atoms": 0.03, "at_its_closest_bonds_before_and_after": {"adsorbate F (which had bonds to 1 Si)": [-0.88, -0.88], "surface Ti (which had bonds to 5 O)": [2.29, 2.34]}}, "dipole_of_the_free_adsorbate_debye": 1.78, "shift_of_the_vacuum_level_on_adsorption_eV": -0.87, "other_relaxed_structures": [{"binding": "Its F is bonded to 1 Ti of the surface.", "closest_bonds": ["adsorbate F (which had bonds to 1 Si) to surface Ti (which had bonds to 5 O), 2.20 Å"], "energy_from_the_same_zero_eV": -0.87}, {"binding": "Its H is near enough to the surface's Ti for a long or partial bond.", "closest_bonds": ["adsorbate H (which had bonds to 1 C) to surface Ti (which had bonds to 5 O), 2.60 Å"], "energy_from_the_same_zero_eV": -0.62}], "structure": {"about": "In Å, from the slab's nearest atom, with z along the outward normal.", "cell_ang": [[11.325, 0.0, 0.0], [0.0, 10.247, 0.0], [0.0, 0.0, 34.0]], "adsorbate": ["Si 0.84 -1.26 3.42", "C 2.66 -1.06 3.10", "H 3.01 -1.80 2.37", "H 3.22 -1.22 4.02", "H 2.88 -0.05 2.75", "C 0.21 0.00 4.62", "H 0.42 1.01 4.26", "H -0.87 -0.09 4.75", "H 0.67 -0.12 5.60", "C 0.33 -2.99 3.80", "H -0.75 -3.06 3.92", "H 0.80 -3.35 4.72", "H 0.63 -3.65 2.98", "F 0.04 -0.90 2.01"], "nearest_atoms_of_the_slab": ["Ti 0.00 0.00 0.00", "O 1.88 -3.50 0.76", "O 3.77 1.60 0.78", "O 1.91 -0.49 0.06", "O -1.90 -0.49 0.10", "O 0.02 1.64 0.82", "O 0.00 -1.94 -0.67", "Ti 3.79 0.00 -0.11", "O 3.78 -1.96 -0.65", "Ti 1.88 -2.32 -0.68", "O -1.87 -3.51 0.77", "O 0.01 -5.61 0.14", "O 5.66 -3.52 0.78", "Ti -1.88 -2.33 -0.65", "Ti 1.89 -5.11 -0.11", "O 5.67 -0.51 0.15"]}}, "orbital_levels_from_the_vacuum_eV": {"about": "A thin slab's edges differ from a thick crystal's, and may be those of either face. An empty level within 1.2 eV of the vacuum is left out.", "r²SCAN+rVV10": {"clean_slab_over_the_whole_zone": {"highest_filled": -7.73, "lowest_empty": -4.96}, "free_adsorbate": {"highest_filled": -7.49}, "clean_slab_on_the_mesh": {"highest_filled": -7.85, "lowest_empty": -4.96}, "with_the_adsorbate_on_the_mesh": {"highest_filled": -6.98, "lowest_empty": -4.1, "shares_of_those_on_the_adsorbate": [0.0, 0.0]}}, "HSE06": {"clean_slab_over_the_whole_zone": {"highest_filled": -8.46, "lowest_empty": -4.55}, "free_adsorbate": {"highest_filled": -8.19}, "clean_slab_on_the_mesh": {"highest_filled": -8.58, "lowest_empty": -4.55}, "with_the_adsorbate_on_the_mesh": {"highest_filled": -7.71, "lowest_empty": -3.68, "shares_of_those_on_the_adsorbate": [0.0, 0.0]}}}, "runs_below": "They are those on the slab with its adsorbate, and any that ran out of memory. The references' had like inputs, and are left out with their warnings. The first steps were stopped after six on purpose, which the DFT code can call a failure.", "run_times": ["relaxations with a learned potential, and not DFT (158 atoms): 33 s on one shared H100.", "search for poses with the learned potential PET-MAD-S 1.6.0 and D3 (158 atoms): 1,737 s on 16 vCPUs (AMD EPYC).", "r²SCAN+rVV10 first steps from several poses in the DFT code, 4 runs (158 atoms): 347 to 1,097 s each on 8 vCPUs (AMD EPYC, Intel Xeon).", "r²SCAN+rVV10 relaxation, 7 runs (158 atoms): 44 to 524 s each on 8 vCPUs (AMD EPYC, Intel Xeon).", "run in the DFT code that needed more memory, 6 runs: 308 to 1,334 s each on 8 vCPUs (AMD EPYC, Intel Xeon).", "r²SCAN+rVV10 single point, 4 runs (158 atoms): 190 to 476 s each on 16 vCPUs (Intel Xeon).", "rev-vdW-DF2 and RPBE single points, 2 runs (158 atoms): 83 to 218 s each on 8 vCPUs (Intel Xeon).", "HSE06 single point, 2 runs (158 atoms): 663 to 694 s each on 8 vCPUs (AMD EPYC).", "ωB97M-V single point, 2 runs (158 atoms): 1,228 to 1,529 s each on 16 vCPUs (AMD EPYC, Intel Xeon)."]}